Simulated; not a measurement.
{"formula": "BaScSb", "space_group": "I4/mmm", "property": "orbital make-up of the electronic states", "method": {"name": "r²SCAN+rVV10, with Löwdin's projections of the states", "program": "our DFT code", "known_error": "In our tests on 61 crystals, our DFT code and VASP agreed within 0.05 eV on a centre and 1 point on a share nine times in ten, but another choice of orbitals often changes a share by 10 to 60% of itself, and typically moves a centre by 0.1 eV, or by 0.3 for an early metal's d and 0.7 for a metal's p."}, "notes": ["Our DFT code projects the states on free atoms' orbitals, made orthogonal by Löwdin's method, and our own script averages over energy, so counts and shares are approximate.", "A shell's centre is the mean energy of the middle 80% of its filled states, over all its element's atoms, and its marks are the means around their 10% and 90% points. Its count includes its share of the bonds, so a formally empty shell has one too.", "Energies are from the Fermi level, and states are counted down to −17 eV. A shell may have gaps between its marks, so its centre is a mean and needn't be a level. Weight in a distant band can pull a mark far out, and the centre too.", "Densities of states are of both spins, and are converged to about 5%, except beside narrow peaks and in dips. Those at the Fermi level are averaged over about 0.1 eV, so beside a steep edge they take in its tail.", "The rest of the states lies in shells that aren't named, such as most elements' outer s, or in no orbital, as between the atoms. Most metals' empty p shells aren't projected on, so their neighbours' counts and shares take in part of that weight.", "The empty d shell of Ba is projected on for the shares, and not for the counts.", "The d shells of Ba and Sc are wide enough to take in part of the neighbours' states, so their weight in the filled states and at the Fermi level can be too high.", "These states are calculated without spin–orbit coupling, which would split Ba 5p and Sb 5p.", "The remaining notes are on the crystal's structure and ground state.", "r²SCAN+rVV10 can give a metal moments that are too large, or that the real one lacks, and can choose the wrong order."], "structure": {"cell": {"a": 4.721, "c": 17.571}, "sites": [["Ba", "4e", 0, 0, 0.1748], ["Sc", "4c", 0, 0.5, 0], ["Sb", "4e", 0, 0, 0.387]], "relaxed_in": "r²SCAN+rVV10", "starting_structure": "a calculated one from the Alexandria database"}, "values": {"filled_shells": {"Ba 5p": {"electrons_per_atom": 6.0, "centre_eV": -14.36, "lower_mark_eV": -14.6, "upper_mark_eV": -14.1}, "Sc 3d": {"electrons_per_atom": 1.8, "centre_eV": -1.44, "lower_mark_eV": -4.8, "upper_mark_eV": -0.2}, "Sb 5s": {"electrons_per_atom": 1.7, "centre_eV": -9.56, "lower_mark_eV": -10.1, "upper_mark_eV": -8.5}, "Sb 5p": {"electrons_per_atom": 4.5, "centre_eV": -2.81, "lower_mark_eV": -4.0, "upper_mark_eV": -1.9}}, "states_at_the_fermi_level_per_eV_per_atom": 0.64, "mean_states_per_eV_per_atom_in_ranges_from_the_fermi_level": {"−1.5 to 0 eV": 0.44, "−0.3 to 0 eV": 0.54, "0 to 0.3 eV": 1.09, "0 to 1.5 eV": 1.05}, "shares_at_the_fermi_level_percent": {"Sc 3d": 46, "Ba 5d": 43, "Sb 5p": 3, "Sb 5s": 1, "the rest": 7}, "states_at_the_fermi_level_per_eV_per_atom_of_its_element": {"Ba 5d": 0.83, "Sc 3d": 0.88, "Sb 5s": 0.011, "Sb 5p": 0.062}}, "ground_state": {"method": "r²SCAN+rVV10", "program": "our DFT code", "energy_above_hull_meV_per_atom": 52, "magnetic_order": "ferromagnetic"}, "notes_on_the_results": {"notes": ["Within 1.5 eV of the Fermi level the density of states, per eV and atom and averaged over about 0.1 eV, is highest (1.53) at +0.30 eV. Within 1.5 eV of the Fermi level it is lowest (0.033) at the lower end of that range."]}, "run_times": {"this_property": ["Our DFT code, r²SCAN+rVV10 single point with density of states, 2 runs (6 atoms, 8×8×8 k-mesh, 15×15×15 k-mesh for the density of states, spin-polarised): 50 to 66 s each on 16 vCPUs (Intel Xeon).", "Of these, the runs added for the analysis of the shells (methods run: r²SCAN+rVV10) used 18 vCPU-minutes.", "Of these, the runs added for the analysis of the Fermi level (methods run: r²SCAN+rVV10) used 13 vCPU-minutes.", "A calculation may also rest on runs that weren't added for it."]}}